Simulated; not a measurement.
{"property": "charge levels of a point defect", "host": "zinc-blende ZnS", "formula": "ZnS", "space_group": "F-43m", "defect": "Ag on a site of Zn", "symbol": "Ag_Zn", "method": "The defects' values and the gaps are calculated by DFT, and not measured. The main ones are the hybrid HSE06's, with r²SCAN's beside them where those were obtained. The program is the DFT code, a plane-wave PAW code, at 420 eV, with one mean-value k-point in each supercell. In every functional the cell is held at r²SCAN's lattice, and the host's sites and the distances between them are r²SCAN's. At each charge r²SCAN relaxed many starts in the small cell (sites, bonds made or broken, spins and random moves), and the best of those in the main cell. HSE06 then relaxed the best few at the charges that might be stable, with further starts where a carrier might settle on one atom. Charged cells have Kumagai and Oba's correction (Phys. Rev. B 89, 195205), by our own code, with the static permittivity. Band edges are the perfect crystal's in the same functional, a hybrid's from a coarse mesh plus r²SCAN's change to a fine one, and they aren't shifted to the measured gap. As a check of the size, r²SCAN's lowest structures were relaxed again in the large cell. There is no spin–orbit coupling, dispersion term or vibrational energy. Each run's spin is collinear and fixed. Open shells with no net spin were tried only on dangling bonds in a covalent crystal, or where some moments had turned over by themselves. Holes on separate anions were mostly tried only with parallel spins, so their net spin is undecided.", "known_error": "Against 60 measured levels of pairs, most of them in Si and none a deep one in an oxide, this method's HSE06 missed by 0.09 eV on average and by at most 0.42, so close levels or spins may be in the wrong order, and 14 of the 60 came out metastable or at or beyond a band's edge. Against 18 measured binding energies HSE06 missed by 0.21 eV on average and by at most 0.74, nearly always binding too strongly. Other functionals' values weren't checked against measurements. Levels in wide-gap oxides and nitrides are probably less sure, since they move with the share of exact exchange. The large cell moved about 95% of r²SCAN's levels and bindings by 0.09 eV or less, though it tends to move a layered host's further. Searching 61 defects again, with three times the random moves, found a lower state in HSE06 for 5 of them, by 0.2 to 0.5 eV, and at 7 of 183 stable charges.", "definitions": "Each charge has the lowest sites, shape and spin that were found for it, so a level may join states on unlike sites. Levels are thermodynamic. Stable charges, structures and unlabelled values are HSE06's. A level at or just beyond an edge is of a localised state, and may lie inside the real gap, above all where HSE06's is too narrow. Another functional's values are for the same charges, from its own valence band, and may lie outside its own gap. They're left out where no such state was obtained in it, or its lowest isn't counted. A state isn't counted if a carrier has over 30% of its weight spread on the far half of the atoms, so shallow, hydrogen-like levels are missing, and such a donor or acceptor shows as charged across the gap. Nor is one in which the host breaks down at an extreme charge, by joining its anions with more holes than the parts bring or by further atoms leaving their sites, though most that have a milder charge's shape do count, as do most pairs with v_O at +2. Such states weren't searched in full. A state's energy is its cell's less the perfect cell's, with its electrons exchanged at the valence band's top and no reservoir for its atoms. Its nearest atoms are in Å from its middle. An atom's moment is the spin in its share of the cell, which can be a neighbour's dangling bond's. A small v is a vacancy.", "notes_with_values_in_HSE06_unless_they_name_another_method": [], "band_gap_eV": {"HSE06": 3.37, "r2SCAN": 2.7}, "stable_charges_in_HSE06": [1, 0, -1], "charge_transition_levels": [{"transition": "(+1/0)", "above_valence_band_eV": {"HSE06": 0.03, "r2SCAN": -0.01, "r2SCAN_in_the_large_cell": -0.02}, "below_conduction_band_in_HSE06_eV": 3.34}, {"transition": "(0/-1)", "above_valence_band_eV": {"HSE06": 0.6, "r2SCAN": 0.4, "r2SCAN_in_the_large_cell": 0.39}, "below_conduction_band_in_HSE06_eV": 2.78}], "states": [{"method": "HSE06", "charge": 1, "stable_for_fermi_levels_eV": [0.0, 0.03], "net_spin_μB": 2, "structure": "One Ag lies on a 4-fold site of Zn, with 4 S at 2.43 to 2.46 Å. Its largest moments, in μB, are 0.30 on S, 0.30 on S, 0.29 on Ag and 0.29 on S.", "energy_eV": {"HSE06": -4271.798}, "of_which_Kumagai_Oba_correction_eV": 0.146, "nearest_atoms": ["Ag 0.00 0.00 0.00", "S -1.41 -1.40 1.40", "S 1.45 -1.34 -1.46", "S 1.46 1.46 1.34", "S -1.34 1.45 -1.46"], "next_state_found": {"method": "HSE06", "higher_by_eV": {"HSE06": 0.06}, "net_spin_μB": 2, "structure": "One Ag lies on a 4-fold site of Zn, with 4 S at 2.42 to 2.48 Å. Its largest moments, in μB, are 0.38 on S, 0.31 on Ag, 0.31 on S, 0.17 on S and 0.17 on S."}}, {"method": "HSE06", "charge": 0, "stable_for_fermi_levels_eV": [0.03, 0.6], "net_spin_μB": 1, "structure": "One Ag lies on a 4-fold site of Zn, with 4 S at 2.45 to 2.48 Å. Its largest moments, in μB, are 0.24 on S, 0.23 on Ag, 0.13 on S and 0.12 on S.", "energy_eV": {"HSE06": -4271.766}, "of_which_Kumagai_Oba_correction_eV": 0, "nearest_atoms": ["Ag 0.00 0.00 0.00", "S 1.43 1.44 1.36", "S -1.43 1.47 -1.35", "S 1.47 -1.43 -1.35", "S -1.44 -1.44 1.41"]}, {"method": "HSE06", "charge": -1, "stable_for_fermi_levels_eV": [0.6, 3.37], "net_spin_μB": 0, "structure": "One Ag lies on a 4-fold site of Zn, with 4 S at 2.48 to 2.49 Å.", "energy_eV": {"HSE06": -4271.17}, "of_which_Kumagai_Oba_correction_eV": 0.115, "nearest_atoms": ["Ag 0.00 0.00 0.00", "S -1.44 -1.43 1.43", "S 1.44 -1.43 -1.44", "S 1.44 1.44 1.43", "S -1.43 1.44 -1.44"]}], "search": {"charges_tried": [-3, -2, -1, 0, 1, 2, 3, 4, 5], "r2SCAN_relaxations_in_the_small_cell": 342, "r2SCAN_relaxations_in_the_main_cell": 13, "HSE06_relaxations": 10}, "host_crystal": {"lattice": "relaxed in r²SCAN", "primitive_cell_Å": ["2.6945 -2.6945 0.0000", "-2.6945 0.0000 -2.6945", "2.6945 2.6945 0.0000"], "atoms_Å": ["Zn 0.0000 0.0000 0.0000", "S 1.3472 -1.3472 -1.3472"], "static_permittivity_in_r2SCAN_xx_yy_zz": [8.5, 8.5, 8.5], "supercells": {"small": {"atoms": 64, "nearest_image_Å": 10.8}, "main": {"atoms": 216, "nearest_image_Å": 16.2, "matrix": [[-3, 0, 3], [-3, 0, -3], [-3, -6, -3]], "k_point": [0.23, -0.23, -0.25]}, "large": {"atoms": 512, "nearest_image_Å": 21.6}}}, "run_times": ["search of many r²SCAN relaxations, four at a time, in the small cell, 9 runs (64 atoms): 274 to 1,027 s each on 16 vCPUs (AMD EPYC).", "r²SCAN relaxation, in the main cell, 12 runs: 4 to 11 s each on one H100.", "r²SCAN relaxation, in the main cell, 2 runs: 251 to 290 s each on 16 vCPUs (AMD EPYC).", "HSE06 band edges, in the primitive cell (2 atoms): 10 s on 32 vCPUs (AMD EPYC).", "r²SCAN band edges, in the primitive cell, 2 runs (2 atoms): 5 to 21 s each on 32 vCPUs (AMD EPYC).", "HSE06 relaxation, in the main cell, 11 runs: 10 to 36 s each on one H100.", "r²SCAN relaxation, in the large cell, 5 runs: 10 to 28 s each on one H100."]}